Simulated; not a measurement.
{"formula": "Tl2Cu2SnBr6", "space_group": "C2/m", "property": "effective masses", "method": {"name": "r²SCAN+rVV10 without spin–orbit coupling or phonons, as the bare bands' conductivity masses, averaged over each edge's carriers at 300 K", "program": "The DFT code and BoltzTraP2 26.3.1", "known_error": "In our tests against HSE06 with spin–orbit coupling, r²SCAN's mean masses were 8% off for the electrons of 12 semiconductors and 13% off for the holes of nine, which were mostly too light."}, "notes": ["A carrier's mass is the harmonic mean over directions.", "The distance to the next band is the least at one k-point, among the states within 0.1 eV of the edge.", "Spin–orbit coupling on its heavy atoms can change the masses markedly.", "Coordinates of k are in the reciprocal axes of the conventional cell.", "The remaining notes are on the crystal's structure and ground state.", "r²SCAN binds monovalent Cu in halides too weakly against divalent Cu and the metal, by 0.3 to 0.5 eV for each Cu atom in our tests against measurement. So it makes the real CuCl, CuBr and CuI unstable, and halides with less Cu too stable.", "r²SCAN+rVV10 puts Cu's and Ag's filled d levels too high, so such a compound's gap is typically 1 to 2 eV too narrow, and can close."], "values": {"electron_mass_mₑ": 0.43, "electron_masses_by_direction_mₑ": {"at 10° from a": 1.3, "across that direction": 0.32}, "electron_density_of_states_mass_mₑ": 0.52, "effective_density_of_conduction_states_at_300_K_per_cm3": 9.3e+18, "conduction_bottom_at": "zone-boundary point k = (0, 0, 0.5)", "distance_to_the_next_conduction_band_eV": 0.72, "hole_mass_mₑ": 2.0, "hole_masses_by_direction_mₑ": {"along b": 1.6, "at 14° from c": 1.7, "at 14° from the normal to the bc plane": 3.1}, "hole_density_of_states_mass_mₑ": 3.0, "effective_density_of_valence_states_at_300_K_per_cm3": 1.3e+20, "valence_top_at": "near k = (0, 0.3, 0.5)", "distance_to_the_next_valence_band_eV": 0.15}, "structure": {"cell": {"a": 13.48, "b": 7.68, "c": 7.795, "beta": 122.07}, "sites": [["Tl", "4i", 0.244, 0, 0.7173], ["Cu", "4i", 0.4542, 0, 0.3073], ["Sn", "2a", 0, 0, 0], ["Br", "4i", 0.2497, 0, 0.1464], ["Br", "8j", 0.0638, 0.2519, 0.328]], "relaxed_in": "r²SCAN+rVV10", "starting_structure": "a calculated one from the Alexandria database"}, "ground_state": {"method": "r²SCAN+rVV10", "program": "dft", "energy_above_hull_meV_per_atom": 98, "magnetic_order": "none"}, "run_times": {"this_property": ["r²SCAN+rVV10 single point with band energies, 6 runs (11 atoms, 3×3×3 k-mesh): from 5 s (bands at 55 k-points) to 10 s (bands at 320 k-points) on 16 vCPUs (AMD EPYC), summing to 47 s.", "r²SCAN+rVV10 single point with band energies (11 atoms, 3×3×3 k-mesh, bands at 1 k-point): 5 s on 4 vCPUs (AMD EPYC).", "BoltzTraP2, band interpolation and Boltzmann transport (11 atoms, 4 bands, 590 irreducible k-points): 33 s on 4 vCPUs (AMD EPYC).", "Together these used 15 vCPU-minutes."]}}